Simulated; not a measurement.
{"material": "amorphous SiO₂/largely crystalline HfO₂ with an oxide layer of Ce, at 3.6×10¹⁴ cations/cm²", "family": "thinner and thicker dipole layers between amorphous silica and largely crystalline hafnia", "design": {"dopant": "Ce", "codopant": null, "share": 50, "cations": 4}, "added_cations_1e14_per_cm2": {"Ce": 3.63}, "method": "Learned potentials made this structure. NEP89 quenched the two films, and PET-MAD relaxed them, and then, with every mass set to 25 u, melted the middle of the stack at 5000 K, held it at 3200 K for 4.5 ps, cooled it to 1400 K in 9 ps and then to 100 K, and relaxed it. r²SCAN at 500 eV (PAW, Γ point, dipole correction) then relaxed it for up to 12 steps, towards 0.12 eV/Å. Atoms tagged 0 stayed where the potentials put them, and those tagged 2 moved as one body. The undoped stacks' and crystalline oxides' values were calculated beforehand in the DFT code, with the same PAW files. A threshold shift is the vacuum step of a blank, which is the same stack with a layer of HfO₂, less this stack's. The blank's layer has as many cations as this one. What HSE06 adds to the blank is taken from a blank with eight. No cell was tested for whether bonds still join the silica to the hafnia.", "check_against_measurements": "At this dose the method failed its check. With La, Al and Y, mean shifts from the blank were 0.165 V off, where predicting no shift gives 0.166, though the three came out in the measured order. From the stack with no layer, which wasn't the check's zero, they were 0.05 V off. The measured values were interpolated or scaled from other doses, and the other elements and quantities are unchecked at this one. No measured shift was compared for Ce.", "limits": "There is no silicon channel, gate metal or fixed charge, and the layer was put at the interface by hand. The potentials have no explicit long-range electrostatics. PET-MAD's energies favour large dipoles more than r²SCAN's do, so it probably exaggerates differences between layers. The slab's free faces can set its gap. The melt's height is fixed by an assumed volume for each oxide, which the added thickness mostly repeats.", "note": "This is one small glass. Its step scatters from glass to glass by 0.6 to 1.2 V, depending on the layer, so only the mean of many is a prediction. A state's shares are as the DFT code divides it among the atoms, and another division would give other shares.", "zero_of_the_shifts": "The blank only adds HfO₂ to HfO₂, which should shift nothing, yet its vacuum step lies 0.21 ± 0.05 V from that of the stack with no layer, for an unknown cause. So the zero of these shifts is unsure by about that much, and those from the blank were mostly more negative than the measured ones.", "threshold_shift_of_all_cells_V": {"mean": -0.343, "standard_error": 0.061, "cells": 125, "mean_from_the_stack_with_no_layer": -0.133}, "r2SCAN": {"vacuum_step_hafnia_less_silica_eV": -1.247, "slab_gap_eV": 0.82, "highest_filled_state_shares": {"O": 0.87, "Si": 0.0, "Hf": 0.02, "Ce": 0.11}, "lowest_empty_state_shares": {"O": 0.03, "Si": 0.0, "Hf": 0.0, "Ce": 0.96}, "threshold_shift_V": -0.082, "largest_force_left_eV_per_angstrom": 0.256, "dopants": {"Ce": {"effective_coordination_number": 4.3, "oxygen_bond_angstrom": 2.202, "share_of_its_oxygens_on_Si": 0.37, "share_of_its_oxygens_on_Hf": 0.84}}, "Si_O_Si_bridges": 43, "oxygens_on_one_Si": 10, "O_O_bonds": 0}, "structure_from_the_learned_potentials": {"cell_angstrom": [10.5, 10.5, 28.0], "elements": "O Si O O Si O O O Si O O O Si Si O O Si O O Si Si Si O O O O O O O Si Si O O Si O Si Si O Si O O O O O O O Si O O Si O Si O Si O Si O O O Si O O O Si O O Si Si O O O O O O Hf O O Hf O Hf O Hf O O Hf O O O O O O Hf O O Hf Hf O O Hf O Hf O O O O O O Hf Hf Hf O Hf O Hf Hf O Hf O O O O Hf O O O Hf Hf O O Hf O O O Hf O O Hf O O O Hf O O O O Ce Ce O O O Ce O O O O Ce", "tags": "111010011110011110000000011011011100110100001000111110100110100100001011222122221211212122112121111122112111112221121122112212211222121112221221111111111111", "positions_angstrom": [[0.716, 8.764, 12.371], [9.632, 8.546, 11.99], [5.946, 6.133, 9.068], [5.727, 4.44, 7.322], [6.671, 7.931, 14.161], [9.86, 3.636, 5.922], [4.069, 10.345, 7.66], [7.349, 7.768, 10.243], [0.668, 1.754, 11.852], [6.854, 3.854, 9.683], [6.086, 7.959, 12.597], [3.89, 1.062, 5.318], [5.192, 7.603, 6.106], [5.991, 1.002, 10.86], [1.015, 5.115, 10.235], [3.22, 5.823, 9.106], [1.67, 6.262, 9.312], [2.062, 2.992, 5.67], [9.553, 6.292, 6.08], [6.739, 4.906, 8.479], [4.602, 10.347, 6.115], [10.162, 10.208, 6.548], [0.714, 2.523, 7.858], [4.682, 3.587, 5.234], [3.867, 2.398, 7.576], [9.284, 6.975, 11.941], [2.108, 1.2, 12.32], [0.279, 1.008, 5.75], [8.947, 2.352, 9.216], [8.441, 8.59, 9.378], [3.622, 2.554, 5.957], [1.751, 7.614, 10.248], [4.69, 1.273, 11.799], [6.057, 8.345, 11.007], [6.201, 0.14, 6.283], [4.479, 6.776, 8.95], [2.14, 8.299, 11.7], [0.523, 1.341, 10.298], [4.22, 1.172, 8.602], [3.119, 1.056, 9.78], [7.399, 4.626, 5.346], [4.439, 8.884, 5.408], [8.222, 4.952, 7.793], [5.248, 6.187, 5.311], [5.652, 1.337, 9.3], [1.017, 6.368, 7.787], [5.783, 4.693, 5.729], [9.318, 7.638, 8.415], [0.947, 5.613, 12.907], [1.559, 4.674, 11.725], [3.135, 9.547, 11.461], [3.254, 0.649, 11.353], [9.948, 1.244, 12.742], [8.778, 4.847, 6.246], [6.225, 9.925, 10.963], [7.301, 9.563, 6.785], [8.658, 9.953, 6.007], [0.778, 3.323, 12.075], [2.883, 7.394, 12.853], [10.303, 7.266, 7.171], [7.319, 1.807, 11.229], [10.142, 0.188, 8.102], [4.367, 7.405, 7.476], [8.039, 3.022, 10.398], [7.586, 9.566, 8.388], [0.325, 8.695, 6.517], [10.347, 1.604, 8.869], [0.586, 2.57, 6.242], [8.805, 3.956, 11.443], [6.732, 8.081, 6.383], [9.392, 9.247, 10.519], [4.69, 7.752, 10.294], [8.691, 9.468, 20.752], [5.192, 6.745, 20.951], [1.692, 8.219, 22.337], [6.916, 5.536, 19.205], [3.434, 1.823, 22.761], [10.438, 0.382, 21.231], [5.185, 4.215, 20.754], [10.438, 5.631, 21.238], [3.258, 5.195, 14.866], [5.194, 8.218, 22.341], [2.09, 9.634, 16.035], [4.678, 8.923, 17.864], [6.94, 0.381, 21.238], [3.364, 1.056, 19.07], [6.937, 1.82, 22.766], [6.984, 1.535, 13.984], [10.442, 9.514, 22.704], [1.69, 6.744, 20.949], [6.722, 9.222, 15.163], [1.805, 2.857, 18.662], [1.688, 1.495, 20.945], [1.184, 1.487, 17.364], [8.686, 2.967, 22.342], [0.388, 6.2, 17.25], [6.538, 5.05, 12.722], [3.671, 6.082, 19.006], [9.076, 8.929, 18.748], [2.286, 6.847, 16.583], [1.686, 2.967, 22.338], [6.945, 9.514, 22.714], [7.955, 6.938, 14.451], [8.67, 9.223, 13.108], [3.441, 7.075, 22.761], [0.108, 6.171, 15.258], [6.629, 0.479, 19.081], [9.656, 1.44, 17.606], [8.614, 0.537, 13.937], [7.007, 5.694, 15.877], [10.438, 1.82, 22.762], [3.439, 5.632, 21.236], [8.69, 6.745, 20.95], [6.396, 9.812, 17.184], [3.602, 5.242, 16.998], [8.688, 1.498, 20.949], [1.895, 6.568, 14.507], [10.244, 5.622, 19.143], [3.444, 9.517, 22.712], [10.443, 7.072, 22.765], [5.837, 1.193, 16.679], [7.095, 2.587, 15.651], [5.197, 9.465, 20.756], [5.19, 1.494, 20.952], [5.747, 4.051, 16.01], [8.692, 8.218, 22.339], [6.939, 5.63, 21.239], [3.744, 3.457, 18.046], [3.162, 4.594, 11.794], [3.439, 0.381, 21.235], [6.929, 4.263, 22.715], [1.696, 9.466, 20.751], [0.183, 8.096, 17.977], [5.186, 2.969, 22.34], [7.186, 8.229, 18.4], [5.563, 6.847, 14.728], [5.357, 7.235, 18.81], [8.68, 4.217, 20.757], [6.943, 7.071, 22.766], [1.686, 4.216, 20.755], [8.617, 4.473, 18.696], [10.431, 4.263, 22.712], [3.434, 4.266, 22.712], [10.217, 2.99, 18.806], [8.101, 4.224, 14.913], [5.355, 2.173, 18.649], [2.196, 9.689, 17.836], [8.675, 5.733, 17.103], [10.273, 0.101, 19.095], [5.412, 6.269, 17.126], [4.722, 5.579, 12.933], [1.605, 4.518, 17.482], [8.491, 10.162, 17.312], [9.066, 1.525, 15.632], [7.882, 2.812, 17.679], [9.013, 5.264, 13.111]]}, "structure_after_r2SCAN": {"cell_angstrom": [10.5, 10.5, 28.0], "elements": "O Si O O Si O O O Si O O O Si Si O O Si O O Si Si Si O O O O O O O Si Si O O Si O Si Si O Si O O O O O O O Si O O Si O Si O Si O Si O O O Si O O O Si O O Si Si O O O O O O Hf O O Hf O Hf O Hf O O Hf O O O O O O Hf O O Hf Hf O O Hf O Hf O O O O O O Hf Hf Hf O Hf O Hf Hf O Hf O O O O Hf O O O Hf Hf O O Hf O O O Hf O O Hf O O O Hf O O O O Ce Ce O O O Ce O O O O Ce", "tags": "111010011110011110000000011011011100110100001000111110100110100100001011222122221211212122112121111122112111112221121122112212211222121112221221111111111111", "positions_angstrom": [[0.636, 8.577, 12.426], [9.555, 8.419, 11.997], [5.916, 6.084, 9.13], [5.727, 4.44, 7.322], [6.392, 7.757, 14.065], [9.86, 3.636, 5.922], [4.069, 10.345, 7.66], [7.314, 7.752, 10.178], [0.631, 1.794, 11.849], [6.811, 3.787, 9.638], [5.966, 7.737, 12.473], [3.89, 1.062, 5.318], [5.192, 7.603, 6.106], [5.962, 0.93, 10.88], [0.938, 5.072, 10.151], [3.219, 5.821, 9.131], [1.654, 6.233, 9.296], [2.062, 2.992, 5.67], [9.553, 6.292, 6.08], [6.739, 4.906, 8.479], [4.602, 10.347, 6.115], [10.162, 10.208, 6.548], [0.714, 2.523, 7.858], [4.682, 3.587, 5.234], [3.867, 2.398, 7.576], [9.113, 6.878, 11.936], [2.098, 1.308, 12.305], [0.279, 1.008, 5.75], [8.934, 2.336, 9.196], [8.435, 8.581, 9.369], [3.622, 2.554, 5.957], [1.691, 7.59, 10.217], [4.64, 1.216, 11.762], [6.024, 8.299, 10.959], [6.201, 0.14, 6.283], [4.479, 6.776, 8.95], [2.071, 8.251, 11.673], [0.539, 1.387, 10.29], [4.22, 1.172, 8.602], [3.092, 1.08, 9.75], [7.399, 4.626, 5.346], [4.439, 8.884, 5.408], [8.222, 4.952, 7.793], [5.248, 6.187, 5.311], [5.656, 1.249, 9.314], [1.017, 6.368, 7.787], [5.783, 4.693, 5.729], [9.318, 7.638, 8.415], [0.844, 5.733, 12.756], [1.408, 4.678, 11.674], [2.963, 9.57, 11.432], [3.18, 0.66, 11.32], [9.922, 1.182, 12.664], [8.778, 4.847, 6.246], [6.274, 9.876, 11.096], [7.301, 9.563, 6.785], [8.658, 9.953, 6.007], [0.6, 3.366, 12.134], [2.863, 7.332, 12.763], [10.303, 7.266, 7.171], [7.341, 1.709, 11.207], [10.142, 0.188, 8.102], [4.367, 7.405, 7.476], [8.003, 2.978, 10.364], [7.586, 9.566, 8.388], [0.325, 8.695, 6.517], [10.347, 1.604, 8.869], [0.586, 2.57, 6.242], [8.671, 3.924, 11.45], [6.732, 8.081, 6.383], [9.374, 9.191, 10.546], [4.656, 7.869, 10.172], [8.193, 8.957, 20.435], [4.693, 6.234, 20.634], [1.194, 7.708, 22.02], [6.436, 5.056, 18.893], [2.935, 1.313, 22.444], [9.94, -0.128, 20.914], [4.686, 3.705, 20.437], [9.94, 5.121, 20.92], [2.892, 5.278, 14.706], [4.695, 7.708, 22.024], [1.626, 8.751, 15.397], [4.11, 8.48, 17.509], [6.441, -0.13, 20.921], [2.875, 0.608, 18.73], [6.439, 1.31, 22.449], [6.527, 1.306, 13.68], [9.943, 9.004, 22.387], [1.191, 6.234, 20.632], [6.302, 9.106, 14.927], [1.336, 2.313, 18.253], [1.19, 0.984, 20.628], [0.723, 0.867, 17.0], [8.187, 2.457, 22.025], [-0.091, 5.763, 17.006], [6.355, 4.952, 13.129], [3.195, 5.634, 18.728], [8.567, 8.504, 18.422], [1.822, 6.555, 16.62], [1.188, 2.456, 22.021], [6.446, 9.004, 22.397], [7.671, 6.807, 14.448], [8.595, 9.126, 13.094], [2.943, 6.564, 22.444], [-0.21, 6.018, 15.001], [6.135, 0.026, 18.781], [9.161, 0.972, 17.262], [8.296, 0.525, 13.462], [6.568, 5.324, 15.513], [9.94, 1.309, 22.445], [2.941, 5.121, 20.919], [8.192, 6.234, 20.633], [5.893, 9.457, 16.903], [3.098, 4.858, 16.768], [8.19, 0.987, 20.631], [1.583, 6.788, 14.439], [9.785, 5.141, 18.851], [2.945, 9.006, 22.395], [9.944, 6.562, 22.448], [5.314, 0.847, 16.427], [6.616, 2.248, 15.363], [4.698, 8.955, 20.439], [4.691, 0.983, 20.635], [5.272, 3.707, 15.499], [8.194, 7.708, 22.021], [6.44, 5.12, 20.922], [3.26, 3.004, 17.692], [3.0, 4.461, 11.71], [2.94, -0.13, 20.918], [6.431, 3.752, 22.398], [1.197, 8.955, 20.434], [-0.293, 7.704, 17.665], [4.687, 2.458, 22.023], [6.654, 7.821, 18.084], [5.218, 6.775, 14.654], [4.897, 6.784, 18.514], [8.182, 3.707, 20.44], [6.445, 6.56, 22.449], [1.188, 3.705, 20.438], [8.134, 4.025, 18.371], [9.933, 3.752, 22.394], [2.936, 3.755, 22.395], [9.785, 2.526, 18.401], [7.849, 3.827, 14.814], [4.839, 1.739, 18.388], [1.76, 9.02, 17.31], [8.239, 5.349, 16.842], [9.725, -0.342, 18.798], [4.971, 5.767, 16.872], [4.441, 5.423, 12.966], [1.122, 4.048, 17.084], [7.979, 9.746, 17.012], [8.622, 1.142, 15.303], [7.375, 2.358, 17.418], [8.933, 5.172, 13.18]]}, "run_times": ["melt and quench of 2 cells with the learned potential PET-MAD, 64 runs (156 atoms): 2,606 to 5,207 s each on 4 vCPUs (AMD EPYC, Intel Xeon).", "r²SCAN relaxation, 128 runs (156 atoms): 310 to 4,120 s each on 16 vCPUs (AMD EPYC, Intel Xeon).", "HSE06 single point, 4 runs (156 atoms): 414 to 1,351 s each on 16 vCPUs (AMD EPYC)."]}